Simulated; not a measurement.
{"formula": "Ca3PdAg8", "space_group": "R3m", "property": "plasma frequency and Fermi velocity", "method": {"name": "r²SCAN", "program": "The DFT code and BoltzTraP2 26.3.1", "known_error": "In our tests on 28 metals, its plasma frequencies missed the measured ones by 13% in the median and were mostly too high, most of all in the magnets Fe and FeSn, at 1.7 and 2.6 times the measured."}, "notes": ["BoltzTraP2 interpolated the bands from 1794 irreducible k-points. The sums over the Fermi surface are at 300 K, without spin–orbit coupling. The plasma frequency is Drude's, unscreened. All electrons are taken to have one mean free path λ, which isn't calculated. Correlations that make electrons heavier are left out."], "structure": {"cell": {"a": 5.576, "c": 27.583}, "sites": [["Ca", "3a", 0, 0, 0], ["Ca", "3a", 0, 0, 0.1311], ["Ca", "3a", 0, 0, 0.5236], ["Pd", "3a", 0, 0, 0.6393], ["Ag", "3a", 0, 0, 0.32], ["Ag", "3a", 0, 0, 0.8202], ["Ag", "9b", 0.1673, 0.8327, 0.4022], ["Ag", "9b", 0.1677, 0.8323, 0.9046]], "relaxed_in": "r²SCAN", "starting_structure": "a calculated one from the Alexandria database"}, "values": {"plasma_frequency_eV": 4.73, "rms_fermi_velocity_1e5_m_per_s": 6.74, "resistivity_times_mean_free_path_1e-16_ohm_m2": 16.3, "lowest_plasma_frequency_eV": 4.62, "highest_plasma_frequency_eV": 4.78, "resistivity_times_mean_free_path_along_best_axis_1e-16_ohm_m2": 15.7, "resistivity_times_mean_free_path_along_worst_axis_1e-16_ohm_m2": 17.6}, "ground_state": {"method": "r²SCAN", "program": "dft", "energy_above_hull_meV_per_atom": 70, "magnetic_order": "none"}, "notes_on_the_results": {"notes": ["The plasma frequency is 4.78 eV in the ab plane and 4.62 along c, with a root mean square of 4.73. On their own k-mesh, these sums have 0.39 states per eV and atom at the Fermi level.", "The resistivity times λ is 15.7 × 10⁻¹⁶ Ω m² in the ab plane and 17.6 along c, with a harmonic mean of 16.3."]}, "run_times": {"this_property": ["r²SCAN single point with band energies (12 atoms, 196 k-points, bands at 42 k-points): 1.8 min on 4 vCPUs (Intel Xeon).", "r²SCAN single point with band energies, 9 runs (12 atoms, 196 k-points): from 22 s (bands at 98 k-points) to 2.4 min (bands at 663 k-points) on 16 vCPUs (Intel Xeon), summing to 12 min.", "BoltzTraP2, band interpolation and Boltzmann transport, 5 runs (12 atoms, 7 bands): from 7 s (42 irreducible k-points) to 26 s (1,794 irreducible k-points) on 4 vCPUs (AMD EPYC), summing to 59 s.", "Together these used 3.4 vCPU-hours."]}}